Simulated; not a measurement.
{"formula": "VSb3(PO4)6", "space_group": "P1", "property": "a calculation that gave no result", "of": {"calculation": "a switching path"}, "method": {"name": "a switching path, for the crystal as relaxed in r²SCAN+U (U = 1 eV on V)", "program": "The DFT code for the ground state"}, "notes": ["The remaining notes are on the crystal's structure and ground state.", "In our tests on oxides, the gap in r²SCAN with a U missed measured ones by 0.5 eV on average, and was about as often too wide as too narrow.", "r²SCAN+U can choose the wrong magnetic order, or give one to a crystal that really has none.", "With a U, an order of the d orbitals can distort a crystal far more than it really does."], "caution": "Some of these results are doubtful; see the notes after them.", "structure": {"cell": {"a": 8.294, "b": 8.297, "c": 8.869, "alpha": 117.85, "beta": 90.01, "gamma": 119.97}, "sites": [["V", "1a", 0, 0, 0], ["Sb", "1a", 0.207, 0.4169, 0.6265], ["Sb", "1a", 0.5064, 0.0146, 0.5234], ["Sb", "1a", 0.7136, 0.4292, 0.1452], ["P", "1a", 0.1026, 0.5003, 0.3243], ["P", "1a", 0.3151, 0.2146, 0.8228], ["P", "1a", 0.3944, 0.2181, 0.3231], ["P", "1a", 0.6065, 0.9228, 0.8233], ["P", "1a", 0.8215, 0.9262, 0.3225], ["P", "1a", 0.8972, 0.5049, 0.8224], ["O", "1a", 0.0174, 0.0939, 0.4777], ["O", "1a", 0.033, 0.4225, 0.7749], ["O", "1a", 0.0559, 0.3007, 0.1537], ["O", "1a", 0.0747, 0.4617, 0.4807], ["O", "1a", 0.1182, 0.1014, 0.8429], ["O", "1a", 0.2429, 0.0915, 0.15], ["O", "1a", 0.3156, 0.6946, 0.3733], ["O", "1a", 0.3365, 0.0354, 0.6746], ["O", "1a", 0.3484, 0.3841, 0.7747], ["O", "1a", 0.3763, 0.0557, 0.3737], ["O", "1a", 0.3811, 0.4014, 0.4774], ["O", "1a", 0.3889, 0.7389, 0.7761], ["O", "1a", 0.4806, 0.3534, 0.9989], ["O", "1a", 0.6022, 0.342, 0.3103], ["O", "1a", 0.6365, 0.9748, 0.6745], ["O", "1a", 0.6433, 0.1258, 0.9992], ["O", "1a", 0.6765, 0.9942, 0.3726], ["O", "1a", 0.6967, 0.3352, 0.6737], ["O", "1a", 0.7372, 0.7055, 0.3097], ["O", "1a", 0.7399, 0.859, 0.8425], ["O", "1a", 0.8481, 0.9055, 0.1501], ["O", "1a", 0.8699, 0.5141, 0.9981], ["O", "1a", 0.9664, 0.5717, 0.3103], ["O", "1a", 0.9825, 0.7221, 0.8435]], "relaxed_in": "r²SCAN+U (U = 1 eV on V)", "starting_structure": "a calculated one from the Alexandria database"}, "ground_state": {"method": "r²SCAN+U", "program": "dft", "energy_above_hull_meV_per_atom": 0, "magnetic_order": "ferromagnetic", "kind_of_order_is_decided_in_this_method": false}, "notes_on_the_results": {"notes": ["Those differ slightly, which adds to the error of any difference between the runs, and can by itself fail a check.", "The polarisation would be the change from a reference, a non-polar structure halfway to the reversed crystal, and each one that DFT was given couldn't be relaxed, or changed too far as it relaxed.", "The remaining notes are on the crystal's structure and ground state.", "The crystal's structure is within 0.1 Å of space group R3.", "The crystal's relaxation began in space group R3 with 34 atoms in the primitive cell, and didn't keep that symmetry.", "The magnetic order is undecided, since the lowest states are too close to rank with confidence. The spins lie 8.3 Å or more apart and hardly couple, so they would be paramagnetic at all but the lowest temperatures."]}, "run_times": {"this_calculation": ["r²SCAN+U relaxation, 2 runs (34 atoms, spin-polarised): 3.5 min (120 k-points, 5 steps) and 4.1 min (25 k-points, 23 steps) on 16 vCPUs.", "r²SCAN+U single point (34 atoms, 294 k-points, spin-polarised): 5.5 min on 16 vCPUs (Intel Xeon).", "r²SCAN+U relaxation, 2 runs (34 atoms, spin-polarised): 4.4 min (100 k-points, 6 steps) and 11 min (25 k-points, 24 steps) on 16 vCPUs (Intel Xeon).", "r²SCAN+U single point (34 atoms, 245 k-points, spin-polarised): 59 s on 16 vCPUs (AMD EPYC).", "Together these used 7.8 vCPU-hours."]}}